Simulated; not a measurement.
{"formula": "Lu(OH)2Cl", "space_group": "P2_1/m", "property": "phonon spectrum", "method": {"name": "harmonic phonons by finite displacements in r²SCAN+rVV10", "program": "The DFT code for the forces and phonopy 4.13 for the interpolation, with our own scripts for the force constants and sums", "known_error": "In our tests of r²SCAN on insulators without moments, the highest optical frequency at Γ, without any longitudinal shift, was typically 1.3% from the measured one (91 crystals) and the entropy at 298 K 1.2% (62), with nine in ten within about 6 and 4%, but one soft polar mode was 30% too low."}, "notes": ["The force constants are from frozen waves at 8 distinct wavevectors, on a superlattice that is at least 6 Å across.", "The LO–TO splitting is from Born charges and ε∞ found by perturbation theory with r²SCAN.", "The optical frequencies at Γ are without the shift of the longitudinal modes.", "The sums over the modes are given whether or not the crystal survives to each temperature, and leave out anharmonicity and thermal expansion.", "An instability between the calculated wavevectors could be missed, as could a weak one to a uniform strain.", "The Debye temperature is that of a Debye spectrum with the same mean frequency, and can lie far from the usual one, which rests on the sound waves.", "The dispersion's lines are in the reciprocal axes of the conventional cell, and run from Γ up to the wave that doubles the primitive cell. A point with * is interpolated, which is least sure for the lowest branches, and can make a real mode imaginary. At ζ = 0 the longitudinal modes have their shift for that direction. On a superlattice under 10 Å across, a low mode with * can be off by half or more, as one was in our test of HfVGe.", "Wavevectors q are in the reciprocal axes of the conventional cell.", "The remaining notes are on the crystal's structure and ground state.", "The gap in r²SCAN+rVV10 is typically 20 to 30% too narrow, by our tests."], "caution": "Some of these results are doubtful; see the notes after them.", "values": {"has_imaginary_modes": false, "highest_frequency_cm-1": 3714, "optical_frequencies_at_gamma_cm-1": [104, 105, 119, 128, 144, 156, 163, 191, 209, 269, 292, 327, 331, 331, 368, 384, 397, 406, 440, 457, 481, 602, 636, 756, 756, 760, 766, 840, 861, 3670, 3670, 3687, 3689], "highest_longitudinal_frequency_at_gamma_cm-1": 3714, "frequencies_at_zone_boundary_cm-1": {"q = (0, 0, 1/2)": [35, 40, 71, 98, 102, 120, 129, 140, 155, 164, 214, 231, 270, 292, 326, 329, 332, 372, 384, 396, 423, 439, 458, 493, 609, 629, 751, 756, 763, 770, 849, 862, 3670, 3672, 3692, 3712], "q = (1/2, 0, 0)": [49, 60, 76, 78, 122, 129, 136, 136, 141, 161, 191, 209, 270, 310, 317, 339, 352, 376, 385, 388, 433, 434, 471, 476, 611, 624, 761, 762, 782, 819, 840, 849, 3671, 3672, 3686, 3690], "q = (1/2, 0, 1/2)": [57, 76, 78, 82, 124, 126, 128, 135, 141, 150, 188, 212, 273, 308, 320, 339, 351, 373, 387, 390, 428, 431, 470, 471, 608, 630, 756, 765, 778, 807, 843, 845, 3670, 3674, 3693, 3698], "q = (0, 1/2, 0)": [73, 73, 119, 119, 138, 138, 173, 173, 182, 182, 202, 202, 276, 276, 334, 334, 351, 351, 399, 399, 438, 438, 456, 456, 672, 672, 721, 721, 820, 820, 873, 873, 3674, 3674, 3676, 3676], "q = (1/2, 1/2, 1/2)": [77, 77, 109, 109, 135, 135, 173, 173, 182, 182, 206, 206, 286, 286, 308, 308, 366, 366, 403, 403, 415, 415, 471, 471, 678, 678, 698, 698, 814, 814, 895, 895, 3674, 3674, 3677, 3677], "q = (0, 1/2, 1/2)": [80, 80, 118, 118, 141, 141, 167, 167, 181, 181, 203, 203, 272, 272, 336, 336, 356, 356, 396, 396, 436, 436, 455, 455, 667, 667, 718, 718, 826, 826, 873, 873, 3674, 3674, 3676, 3676], "q = (1/2, 1/2, 0)": [82, 82, 109, 109, 130, 130, 177, 177, 183, 183, 201, 201, 286, 286, 308, 308, 368, 368, 402, 402, 413, 413, 473, 473, 681, 681, 699, 699, 814, 814, 892, 892, 3674, 3674, 3677, 3677]}, "dispersion_cm-1": {"(ζ, 0, 0)": {"ζ = 0": [0, 0, 0, 104, 105, 128, 144, 145, 156, 163, 191, 209, 269, 327, 331, 331, 332, 384, 387, 397, 421, 440, 457, 481, 602, 636, 756, 756, 766, 828, 841, 861, 3670, 3672, 3689, 3689], "ζ = 1/4*": [28, 42, 56, 98, 101, 131, 140, 142, 152, 162, 191, 209, 270, 316, 320, 337, 349, 376, 386, 389, 432, 437, 463, 480, 605, 631, 758, 765, 768, 825, 840, 856, 3671, 3672, 3687, 3690], "ζ = 1/2": [49, 60, 76, 78, 122, 129, 136, 136, 141, 161, 191, 209, 270, 310, 317, 339, 352, 376, 385, 388, 433, 434, 471, 476, 611, 624, 761, 762, 782, 819, 840, 849, 3671, 3672, 3686, 3690]}, "(0, ζ, 0)": {"ζ = 0": [0, 0, 0, 104, 105, 119, 144, 156, 159, 163, 191, 209, 292, 307, 327, 331, 362, 368, 384, 397, 406, 440, 457, 481, 636, 714, 756, 759, 760, 766, 841, 861, 3670, 3670, 3687, 3689], "ζ = 1/4*": [46, 71, 94, 120, 121, 146, 146, 152, 176, 183, 187, 199, 290, 296, 307, 342, 353, 357, 397, 411, 425, 434, 455, 465, 656, 691, 725, 732, 806, 807, 853, 864, 3671, 3671, 3682, 3683], "ζ = 1/2": [73, 73, 119, 119, 138, 138, 173, 173, 182, 182, 202, 202, 276, 276, 334, 334, 351, 351, 399, 399, 438, 438, 456, 456, 672, 672, 721, 721, 820, 820, 873, 873, 3674, 3674, 3676, 3676]}, "(0, 0, ζ)": {"ζ = 0": [0, 0, 0, 104, 105, 123, 128, 144, 156, 163, 209, 249, 269, 292, 327, 331, 331, 368, 384, 397, 420, 440, 457, 496, 602, 636, 756, 756, 760, 766, 849, 861, 3670, 3671, 3689, 3714], "ζ = 1/4*": [24, 27, 49, 102, 104, 121, 128, 142, 156, 163, 211, 242, 269, 292, 326, 330, 332, 370, 384, 397, 422, 440, 457, 494, 605, 633, 753, 756, 762, 768, 849, 862, 3670, 3672, 3690, 3713], "ζ = 1/2": [35, 40, 71, 98, 102, 120, 129, 140, 155, 164, 214, 231, 270, 292, 326, 329, 332, 372, 384, 396, 423, 439, 458, 493, 609, 629, 751, 756, 763, 770, 849, 862, 3670, 3672, 3692, 3712]}}, "density_of_states": {"bin_width_cm-1": 200, "percent_of_modes": [31, 23, 13, 13, 10, 0, 0, 0, 0, 0, 0, 0, 0, 0, 0, 0, 0, 0, 11]}, "mean_frequency_cm-1": 750, "mean_frequency_by_element_cm-1": {"Lu": 127, "O": 445, "H": 1653, "Cl": 172}, "debye_temperature_of_the_mean_frequency_K": 1438, "widest_gap_cm-1": 2775, "branch_groups": [{"branches": 12, "range_cm-1": [0, 249], "kinetic_energy_percent": {"Cl": 48, "Lu": 47}}, {"branches": 12, "range_cm-1": [268, 496], "kinetic_energy_percent": {"O": 89}}, {"branches": 6, "range_cm-1": [602, 830], "kinetic_energy_percent": {"H": 94}}, {"branches": 2, "range_cm-1": [840, 895], "kinetic_energy_percent": {"H": 92}}, {"branches": 4, "range_cm-1": [3670, 3714], "kinetic_energy_percent": {"H": 94}}], "zero_point_energy_meV_per_atom": 139.4, "vibrational_free_energy_meV_per_atom": {"50 K": 139, "100 K": 138, "200 K": 129, "298 K": 114, "600 K": 36, "1000 K": -116}, "vibrational_entropy_J_per_K_mol_atoms": {"50 K": 1.5, "100 K": 4.9, "200 K": 11.9, "298 K": 17.8, "600 K": 30.8, "1000 K": 41.5}, "isochoric_heat_capacity_J_per_K_mol_atoms": {"50 K": 3.0, "100 K": 7.3, "200 K": 13.0, "298 K": 16.3, "600 K": 20.2, "1000 K": 21.8}, "isochoric_specific_heat_at_298_K_J_per_g_K": 0.401, "mean_on_site_force_constant_N_per_m": {"Lu": 231, "O": 393, "H": 275, "Cl": 70}, "rms_displacement_along_one_axis_at_298_K_Å": {"Lu": 0.076, "O": 0.085, "H": 0.157, "Cl": 0.102}, "rms_displacement_along_one_axis_at_0_K_Å": {"Lu": 0.031, "O": 0.056, "H": 0.137, "Cl": 0.055}, "rms_displacement_by_axis_at_298_K_Å": {"Lu": {"a": 0.072, "b": 0.064, "c": 0.088}, "O": {"a": 0.081, "b": 0.086, "c": 0.088}, "H": {"a": 0.163, "b": 0.181, "c": 0.123}, "Cl": {"a": 0.111, "b": 0.097, "c": 0.094}}}, "structure": {"cell": {"a": 6.13, "b": 3.493, "c": 6.518, "beta": 104.91}, "sites": [["Lu", "2e", 0.2203, 0.25, 0.3927], ["O", "2e", 0.0437, 0.25, 0.6603], ["O", "2e", 0.6053, 0.25, 0.4069], ["H", "2e", 0.133, 0.25, 0.8064], ["H", "2e", 0.6269, 0.25, 0.2648], ["Cl", "2e", 0.7267, 0.25, 0.9238]], "relaxed_in": "r²SCAN+rVV10", "starting_structure": "a measured one from the Crystallography Open Database"}, "ground_state": {"method": "r²SCAN+rVV10", "program": "dft", "energy_above_hull_meV_per_atom": 0, "magnetic_order": "none"}, "notes_on_the_results": {"notes": ["The zone's boundary is listed only where a wave doubles the cell. The softest mode there has 83% of its kinetic energy on Lu and 13% on O, and moves the atoms mostly along a.", "The displacements are rough, since they rest on long waves that slide layers, chains or molecules past one another."]}, "run_times": {"this_property": ["r²SCAN+rVV10 single point, 25 runs (12 atoms, 96 k-points): 11 to 21 s each on 4 vCPUs (AMD EPYC), summing to 6.9 min.", "r²SCAN+rVV10 single point, 72 runs (24 atoms, 48 k-points): 10 to 18 s each on 16 vCPUs (AMD EPYC), summing to 15 min.", "r²SCAN DFPT permittivity and Born charges with their ground state (12 atoms, 72 k-points, further k-points of its own for the field's response): 14 s on 16 vCPUs (AMD EPYC).", "phonopy, phonon spectrum and thermal properties from given force constants (12 atoms): 5 s on 4 vCPUs (AMD EPYC).", "phonopy, phonon density of states from given force constants (12 atoms): 3 s on 4 vCPUs (AMD EPYC).", "phonopy, phonon dispersion from given force constants (12 atoms): 2 s on 4 vCPUs (AMD EPYC).", "Together these used 4.5 vCPU-hours."]}}